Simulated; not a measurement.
{"formula": "MnScInS4", "space_group": "Imma", "property": "phonon spectrum", "method": {"name": "harmonic phonons by finite displacements in r²SCAN", "program": "The DFT code for the forces and phonopy 4.13 for the dynamical matrices, with our own scripts for the force constants, their interpolation and the sums", "known_error": "In our tests on crystals that r²SCAN makes magnetic metals, the highest optical frequency at Γ, without any longitudinal shift, was typically 4% from the measured one and at worst 19% (12 crystals), but it gave a stable ferromagnet (hcp Co) a large imaginary mode in two programs. Those tests had phonopy's usual interpolation, and not this one, which hasn't been tested against measurement. It's least sure for the softest sound waves, which it can make too stiff or too soft, and so for the displacements, above all in layers, chains or molecules."}, "notes": ["The force constants are from frozen waves at 5 distinct wavevectors, on a superlattice that is at least 15 Å across.", "The electrons are smeared by 0.15 eV, which weakens any anomaly that comes from the Fermi surface.", "The sums over the modes are given whether or not the crystal survives to each temperature, and leave out anharmonicity, thermal expansion, the electrons' part and the spins' part.", "The k-points can move a metal's low modes far: in our tests a denser mesh raised one by half in one metal, and made a large imaginary one real in another.", "An instability that the Fermi surface causes between the calculated wavevectors could be missed, as could a weak one to a uniform strain.", "The Debye temperature is that of a Debye spectrum with the same mean frequency, and can lie far from the usual one, which rests on the sound waves.", "Wavevectors q are in the reciprocal axes of the conventional cell.", "The remaining notes are on the crystal's structure and ground state.", "r²SCAN can give a metal moments that are too large, or that the real one lacks, and can choose the wrong order."], "caution": "Some of these results are doubtful; see the notes after them.", "structure": {"cell": {"a": 7.502, "b": 7.579, "c": 10.731}, "sites": [["Mn", "4c", 0.25, 0.25, 0.25], ["Sc", "4a", 0, 0, 0], ["In", "4e", 0, 0.25, 0.6342], ["S", "8h", 0, 0.0216, 0.2397], ["S", "8i", 0.2352, 0.25, 0.0067]], "relaxed_in": "r²SCAN", "starting_structure": "a calculated one from the Alexandria database"}, "values": {"has_imaginary_modes": false, "highest_frequency_cm-1": 381, "optical_frequencies_at_gamma_cm-1": [66, 77, 78, 82, 83, 91, 99, 99, 101, 105, 119, 162, 163, 179, 183, 188, 191, 194, 205, 213, 215, 222, 231, 238, 244, 244, 259, 260, 263, 265, 270, 303, 312, 313, 315, 318, 325, 361, 362], "frequencies_at_zone_boundary_cm-1": {"q = (1/2, 0, 1/2)": [51, 52, 59, 62, 79, 83, 85, 88, 95, 103, 123, 134, 136, 142, 152, 163, 169, 172, 190, 195, 202, 203, 207, 218, 228, 234, 237, 240, 248, 253, 254, 261, 265, 277, 308, 309, 318, 322, 329, 337, 366, 381], "q = (0, 1/2, 1/2)": [54, 56, 60, 63, 75, 78, 79, 88, 95, 106, 112, 142, 144, 157, 165, 167, 170, 170, 185, 186, 190, 204, 213, 219, 234, 234, 234, 236, 244, 248, 259, 260, 287, 287, 302, 303, 312, 313, 352, 357, 361, 363], "q = (0, 0, 1)": [64, 65, 66, 80, 85, 86, 88, 90, 94, 117, 123, 125, 136, 143, 155, 159, 160, 167, 190, 193, 207, 211, 216, 218, 220, 234, 235, 236, 252, 252, 254, 260, 269, 295, 302, 314, 315, 320, 339, 347, 350, 366], "q = (1/2, 1/2, 0)": [65, 65, 72, 72, 86, 86, 91, 91, 100, 100, 127, 127, 144, 144, 164, 164, 174, 174, 184, 184, 207, 207, 211, 211, 226, 226, 233, 233, 245, 245, 269, 269, 288, 288, 309, 309, 313, 313, 345, 345, 359, 359]}, "dispersion_cm-1": {"(ζ, 0, 0)": {"ζ = 0": [0, 0, 0, 66, 77, 78, 82, 83, 91, 99, 99, 101, 105, 119, 162, 163, 179, 183, 188, 191, 194, 205, 213, 215, 222, 231, 238, 244, 244, 259, 260, 263, 265, 270, 303, 312, 313, 315, 318, 325, 361, 362], "ζ = 1/2*": [45, 64, 67, 76, 79, 82, 84, 92, 96, 110, 111, 113, 123, 147, 162, 165, 167, 176, 194, 198, 204, 205, 209, 211, 220, 236, 236, 238, 253, 255, 255, 258, 263, 283, 309, 312, 316, 322, 326, 350, 352, 375], "ζ = 1": [64, 65, 66, 80, 85, 86, 88, 90, 94, 117, 123, 125, 136, 143, 155, 159, 160, 167, 190, 193, 207, 211, 216, 218, 220, 234, 235, 236, 252, 252, 254, 260, 269, 295, 302, 314, 315, 320, 339, 347, 350, 366]}, "(0, ζ, 0)": {"ζ = 0": [0, 0, 0, 66, 77, 78, 82, 83, 91, 99, 99, 101, 105, 119, 162, 163, 179, 183, 188, 191, 194, 205, 213, 215, 222, 231, 238, 244, 244, 259, 260, 263, 265, 270, 303, 312, 313, 315, 318, 325, 361, 362], "ζ = 1/2*": [46, 65, 70, 77, 77, 80, 80, 90, 90, 99, 116, 119, 146, 152, 161, 175, 176, 178, 185, 187, 195, 203, 210, 212, 227, 232, 236, 237, 243, 248, 261, 266, 283, 296, 302, 303, 315, 317, 340, 350, 358, 364], "ζ = 1": [64, 65, 66, 80, 85, 86, 88, 90, 94, 117, 123, 125, 136, 143, 155, 159, 160, 167, 190, 193, 207, 211, 216, 218, 220, 234, 235, 236, 252, 252, 254, 260, 269, 295, 302, 314, 315, 320, 339, 347, 350, 366]}, "(0, 0, ζ)": {"ζ = 0": [0, 0, 0, 66, 77, 78, 82, 83, 91, 99, 99, 101, 105, 119, 162, 163, 179, 183, 188, 191, 194, 205, 213, 215, 222, 231, 238, 244, 244, 259, 260, 263, 265, 270, 303, 312, 313, 315, 318, 325, 361, 362], "ζ = 1/2*": [45, 46, 70, 76, 80, 83, 84, 87, 89, 90, 109, 115, 117, 128, 161, 168, 177, 182, 185, 189, 205, 207, 211, 215, 226, 228, 238, 243, 250, 252, 259, 260, 268, 278, 302, 317, 318, 324, 325, 331, 357, 369], "ζ = 1": [64, 65, 66, 80, 85, 86, 88, 90, 94, 117, 123, 125, 136, 143, 155, 159, 160, 167, 190, 193, 207, 211, 216, 218, 220, 234, 235, 236, 252, 252, 254, 260, 269, 295, 302, 314, 315, 320, 339, 347, 350, 366]}}, "density_of_states": {"bin_width_cm-1": 20, "percent_of_modes": [0, 1, 2, 8, 12, 4, 4, 4, 8, 6, 8, 9, 7, 5, 3, 9, 2, 5, 3, 0]}, "mean_frequency_cm-1": 199, "mean_frequency_by_element_cm-1": {"Mn": 131, "Sc": 201, "In": 124, "S": 234}, "debye_temperature_of_the_mean_frequency_K": 381, "widest_gap_cm-1": 0, "zero_point_energy_meV_per_atom": 37.0, "vibrational_free_energy_meV_per_atom": {"50 K": 37, "100 K": 33, "200 K": 17, "298 K": -10, "600 K": -134, "1000 K": -357}, "vibrational_entropy_J_per_K_mol_atoms": {"50 K": 3.0, "100 K": 9.6, "200 K": 21.7, "298 K": 30.4, "600 K": 47.0, "1000 K": 59.6}, "isochoric_heat_capacity_J_per_K_mol_atoms": {"50 K": 5.9, "100 K": 13.6, "200 K": 20.7, "298 K": 22.8, "600 K": 24.4, "1000 K": 24.7}, "isochoric_specific_heat_at_298_K_J_per_g_K": 0.466, "mean_on_site_force_constant_N_per_m": {"Mn": 67, "Sc": 126, "In": 145, "S": 116}, "rms_displacement_along_one_axis_at_298_K_Å": {"Mn": 0.12, "Sc": 0.1, "In": 0.096, "S": 0.098}, "rms_displacement_along_one_axis_at_0_K_Å": {"Mn": 0.054, "Sc": 0.049, "In": 0.04, "S": 0.053}, "rms_displacement_by_axis_at_298_K_Å": {"Mn": {"a": 0.115, "b": 0.119, "c": 0.126}, "Sc": {"a": 0.103, "b": 0.094, "c": 0.102}, "In": {"a": 0.098, "b": 0.094, "c": 0.096}, "S": {"a": 0.098, "b": 0.096, "c": 0.099}}}, "ground_state": {"method": "r²SCAN", "program": "dft", "energy_above_hull_meV_per_atom": 27, "magnetic_order": "antiferromagnetic"}, "notes_on_the_results": {"notes": ["For the interpolation, each force constant is shared among its pair's periodic images, with weights that fall as the seventh power of their distance, and the shares are then adjusted to meet Born and Huang's conditions of rotational invariance and zero stress. That leaves the modes at the superlattice's own wavevectors as they were calculated.", "The zone's boundary is listed only where a wave doubles the cell. The softest mode there has 38% of its kinetic energy on S, 25% on In, 19% on Sc and 18% on Mn. Mn moves furthest.", "The spectrum has no gap wider than 6 cm⁻¹.", "It's calculated as a metal, without LO–TO splitting, so if the real crystal has a gap, the top of each band of modes may be too low.", "The forces are those of its calculated antiferromagnetic order at 0 K.", "The dispersion's lines are in the reciprocal axes of the conventional cell, and run from Γ up to the wave that doubles the primitive cell. A point with * is interpolated, which is least sure for the lowest branches, and can make a real mode imaginary, or an imaginary one real.", "The remaining notes are on the crystal's structure and ground state.", "The ground state's bands, in r²SCAN, touch or overlap only slightly, and that functional can close a real gap."]}, "run_times": {"this_property": ["r²SCAN single point, 65 runs (spin-polarised): from 34 s (28 atoms, 64 k-points) to 3.4 min (56 atoms, 32 k-points) on 16 vCPUs, summing to 1.9 h.", "phonopy, phonon spectrum and thermal properties from given force constants (14 atoms): 2 s on 4 vCPUs (AMD EPYC).", "phonopy, phonon spectrum and thermal properties from given force constants (14 atoms): 3 s on 1 vCPU (Intel Xeon).", "phonopy, phonon density of states from given force constants (14 atoms): 1 s on 1 vCPU (Intel Xeon).", "phonopy, phonon dispersion from given force constants (14 atoms): 1 s on 1 vCPU (Intel Xeon).", "Together these used 31 vCPU-hours."]}}